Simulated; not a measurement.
{"formula": "Cs2Pa3ReO12", "space_group": "R-3m", "property": "refractive index and optical absorption", "method": {"name": "r²SCAN by independent particles, moved to HSE06's gap, without excitons, local fields, phonons or spin–orbit coupling", "program": "dft", "known_error": "In our tests on 54 crystals with direct gaps over 1.2 eV, it missed the refractive index measured below the gap by 3% on average, while Abbe numbers were about a quarter too high, and absorption near the edge was often only half the measured."}, "notes": ["If p, d or f levels of Pa and Re form a band edge, spin–orbit coupling mixes them, which can brighten a weak or forbidden transition, though not one that parity forbids, and can shrink the spread between polarisations. r²SCAN misplaces the f levels of Pa, so the transitions from or to them are unreliable.", "The onsets share the error of HSE06's gap. In our three tests on gaps that end in an empty f level, HSE06 without spin–orbit coupling lay 0 to 1.1 eV above the measured optical gap.", "Coordinates of k are in the reciprocal axes of the conventional cell.", "The remaining notes are on the crystal's structure and ground state.", "Few compounds of Pa have been made, so a missing competing phase is likelier than usual.", "Where empty 5f levels set the gap, that in r²SCAN can be far narrower than a hybrid functional's, and we haven't tested it against measurement.", "With spin–orbit coupling a gap in r²SCAN is usually too narrow, so it needn't be nearer the real one than the gap without."], "caution": "Some of these results are doubtful; see the notes after them.", "values": {"refractive_index_at_long_wavelengths": 2.02, "electronic_permittivity": 4.07, "refractive_index_at_589_nm": 2.1, "refractive_index_at_589_nm_by_polarisation": {"across c": 2.11, "along c": 2.09}, "birefringence_at_long_wavelengths": 0.022, "birefringence_at_589_nm": 0.013, "abbe_number": 16, "onset_of_direct_absorption_at_1_per_μm_eV": 3.46, "onset_above_band_gap_eV": 0.16, "onset_of_direct_absorption_at_10_per_μm_eV": 4.02, "direct_absorption_at_589_nm_per_μm": 0, "efficiency_of_an_ideal_solar_cell_0.5_μm_thick_by_direct_absorption_percent": 1.3}, "structure": {"cell": {"a": 7.969, "c": 18.974}, "sites": [["Cs", "6c", 0, 0, 0.3781], ["Pa", "9d", 0.5, 0, 0.5], ["Re", "3a", 0, 0, 0], ["O", "18h", 0.1112, 0.8888, 0.944], ["O", "18h", 0.1276, 0.8724, 0.1931]], "relaxed_in": "r²SCAN", "starting_structure": "a calculated one from the Alexandria database"}, "ground_state": {"method": "r²SCAN", "program": "dft", "energy_above_hull_meV_per_atom": 68, "magnetic_order": "none"}, "notes_on_the_results": {"notes": ["Every transition is moved up by 1.02 eV, which makes the least direct gap 3.42 eV, as in HSE06. The band gap in HSE06 is 3.31 eV, and without phonons nothing is absorbed between the two.", "The transition across r²SCAN's least direct gap, at the zone-boundary point k = (0, 0, 1.5), is forbidden or nearly so: its Kane energy 2|p|²/m is under 0.01 eV. The first transition at that point whose mean Kane energy is 1 eV or more lies 0.91 eV higher.", "Some polarisation reaches 1 per μm at 3.44 eV, and at 3.52 eV all of them do, a spread of 0.09 eV. By axis, it is first reached at 3.52 eV across c and 3.44 eV along c.", "Up to 10 eV, the mean ε₂, smoothed by 0.1 eV, has a peak of 5.5 at 4.5 eV.", "Spin–orbit coupling, which is left out, narrows the least direct gap by 0.35 eV, and may move the onsets by as much. A solar cell's efficiency could be far from this one."]}, "run_times": {"this_property": ["HSE06 single point with band energies (18 atoms, 3×3×3 k-mesh, bands at 5 k-points): 2.5 min on 16 vCPUs (Intel Xeon).", "r²SCAN single point with independent-particle optics (18 atoms, 4×4×4 k-mesh, 181 bands, k·p interpolation between the k-points): 2.3 min on 4 vCPUs (Intel Xeon).", "r²SCAN single point with independent-particle optics (18 atoms, 4×4×4 k-mesh, 1 k-point for the optics, 70 empty bands): 48 s on 4 vCPUs (Intel Xeon).", "Together these used 52 vCPU-minutes."]}}